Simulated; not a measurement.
{"formula": "BaPdAgSb2", "space_group": "P4/nmm", "property": "relaxed structure and formation energy", "method": {"name": "r²SCAN+rVV10", "program": "dft"}, "notes": ["A learned potential took the relaxation's first steps, and DFT finished it. No distortion of lower symmetry was looked for, except any that an order of spins or orbitals brings, so the crystal may be unstable against one.", "The values with spin–orbit coupling rest on a further run, with no atom moved. All the others leave it out.", "The hull is built from a list of measured and predicted phases of these elements, in the same method. Most of those were relaxed by a learned potential and then loosely by DFT, which in a few left the potential's cell as it was.", "In our tests the cohesive energies of 22 transition metals missed by 0.4 eV per atom on average, and a compound carries its elements' errors in proportion.", "The states at the Fermi level are averaged over about 0.1 eV.", "A label such as Sb1 counts that element's sites, in the structure's order.", "The formation energy is relative to bcc Ba, fcc Pd (ferromagnetic in r²SCAN+rVV10, unlike the real metal; the moments lower that metal by about 10 meV per Pd atom), fcc Ag and rhombohedral Sb."], "structure": {"origin_choice": 2, "cell": {"a": 4.829, "c": 10.962}, "sites": [["Ba", "2c", 0.25, 0.25, 0.2398], ["Pd", "2a", 0.75, 0.25, 0], ["Ag", "2c", 0.25, 0.25, 0.6374], ["Sb", "2b", 0.75, 0.25, 0.5], ["Sb", "2c", 0.25, 0.25, 0.8878]], "relaxed_in": "r²SCAN+rVV10", "before_relaxation": {"source": "a calculated one from the Open Quantum Materials Database", "space_group": "P4/nmm", "origin_choice": 2, "cell": {"a": 4.851, "c": 11.251}, "sites": [["Ba", "2c", 0.25, 0.25, 0.2379], ["Pd", "2a", 0.75, 0.25, 0], ["Ag", "2c", 0.25, 0.25, 0.6405], ["Sb", "2b", 0.75, 0.25, 0.5], ["Sb", "2c", 0.25, 0.25, 0.8882]]}}, "values": {"formation_energy_eV_per_atom": -0.681, "energy_above_hull_meV_per_atom": 82, "cohesive_energy_eV_per_atom": 3.77, "band_gap_eV": 0.0, "states_at_fermi_level_per_eV_per_atom": 0.41, "unenhanced_sommerfeld_coefficient_mJ_per_K2_per_mol_of_atoms": 0.96, "density_g_per_cm3": 7.73, "volume_Å3_per_atom": 25.56, "magnetic_order": "none", "formation_energy_with_spin_orbit_eV_per_atom": -0.68, "band_gap_with_spin_orbit_eV": 0.0, "states_at_fermi_level_with_spin_orbit_per_eV_per_atom": 0.42, "dimensions_of_bonding": 3, "is_polar": false, "nearest_neighbours_Å": {"Pd–Sb": 2.71, "Ag–Sb": 2.74, "Ba–Pd": 3.57}, "neighbours": {"Ba": "4 Pd at 3.57 Å, 4 Ag at 3.67 Å and 9 Sb (4 at 3.69, 4 at 3.74 and 1 at 3.86 Å)", "Pd": "4 Sb at 2.71 Å, 4 Pd at 3.41 Å and 4 Ba at 3.57 Å", "Ag": "5 Sb (1 at 2.74 and 4 at 2.85 Å) and 4 Ba at 3.67 Å", "Sb1": "4 Ag at 2.85 Å, 4 Sb at 3.41 Å and 4 Ba at 3.74 Å [distorted cuboctahedron]", "Sb2": "4 Pd at 2.71 Å, 1 Ag at 2.74 Å and 5 Ba (4 at 3.69 and 1 at 3.86 Å)"}, "lowest_mixture_of_other_formulas": [{"formula": "BaPdSb2", "space_group": "Cmcm", "share_of_atoms": 0.8, "formation_energy_eV_per_atom": -0.915, "structure_is_from": "the Materials Project"}, {"formula": "Ag", "share_of_atoms": 0.2}], "energy_above_that_mixture_meV_per_atom": 51}, "notes_on_the_results": {"notes": ["The crystal lies 82 meV per atom above another structure of this formula, one from OQMD in space group P4/nmm too but with its atoms arranged differently. That structure has a formation energy of −0.763 eV per atom and 25.3 Å³ per atom, and is listed with 10 atoms in its primitive cell. On its own mesh of k-points, that structure's gap is zero in r²SCAN+rVV10.", "No lower state came from starting with parallel or opposed spins."], "on_the_method": {"known_error": "On compounds with a large volume per atom in our tests, it missed measured formation enthalpies by 0.06 eV per atom and volumes by 1.7% on average. Its competing phases and elements may have used any of our builds. Put on one zero, their energies agreed within 0.13 meV per atom in nine of ten, but about one magnetic run in fifty ended in another state."}}, "run_times": {"relaxation_and_ground_state": ["The learned potential PET-MAD, first guess at the structure, which DFT may not use (10 atoms): 11 s on 4 vCPUs (AMD EPYC).", "r²SCAN+rVV10 single point, 7 runs (10 atoms): from 12 s (128 k-points, light settings) to 1.9 min (384 k-points) on 4 vCPUs (Intel Xeon), summing to 5.0 min.", "r²SCAN+rVV10 single point, 3 runs (20 atoms, 64 k-points, spin-polarised, light settings): 22 to 32 s each on 16 vCPUs (Intel Xeon), summing to 81 s.", "r²SCAN+rVV10 relaxation (10 atoms, 144 k-points, 5 steps): 18 s on 16 vCPUs (Intel Xeon).", "r²SCAN+rVV10 single point with band energies (10 atoms, 192 k-points, bands at 101 k-points): 9 s on 16 vCPUs (AMD EPYC).", "r²SCAN+rVV10 single point with density of states (10 atoms, 72 k-points, 576-point k-mesh for the density of states): 10 s on 16 vCPUs (Intel Xeon).", "r²SCAN+rVV10+SOC single point with density of states (10 atoms, 72 k-points, 576-point k-mesh for the density of states): 32 s on 16 vCPUs (Intel Xeon).", "Together these used 61 vCPU-minutes."]}}